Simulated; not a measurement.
{"formula": "AuNbSe2", "space_group": "P6_3/mmc", "property": "electric field gradients and quadrupole couplings", "method": {"name": "r²SCAN", "program": "dft", "known_error": "These runs use's own PAW data, which differ from the ground state's."}, "notes": ["The gradients are for atoms at rest. Vzz is the tensor's principal value of largest size. A coupling is the size of eQVzz/h, for the isotope's tabulated quadrupole moment Q (Stone, IAEA, INDC(NDS)-0833, 2021).", "Spin–orbit coupling is left out, which can move the gradients at and beside Au. In our tests it moved some heavy elements' by next to nothing, and Bi's in Bi₂Se₃ by over half."], "caution": "Some of these results are doubtful; see the notes after them.", "values": {"sites": {"Au": {"Vzz_1e21_V_per_m2": -35.3, "asymmetry": 0.0, "Vzz_axis": "along c (towards a neighbouring Se)", "isotope": "197Au", "quadrupole_coupling_size_MHz": 467, "highest_NQR_line_MHz": 234}, "Nb": {"Vzz_1e21_V_per_m2": -6.03, "asymmetry": 0.0, "isotope": "93Nb", "quadrupole_coupling_size_MHz": 46.7, "highest_NQR_line_MHz": 7.78}, "Se": {"Vzz_1e21_V_per_m2": 12.2, "asymmetry": 0.0}}}, "structure": {"cell": {"a": 3.486, "c": 16.28}, "sites": [["Au", "2a", 0, 0, 0], ["Nb", "2c", "1/3", "2/3", 0.25], ["Se", "4e", 0, 0, 0.1499]], "relaxed_in": "r²SCAN", "starting_structure": "a calculated one from the Alexandria database"}, "ground_state": {"method": "r²SCAN", "program": "dft", "energy_above_hull_meV_per_atom": 64, "magnetic_order": "none"}, "notes_on_the_results": {"notes": ["By Löwdin's projections in the DFT code, Au's d orbitals hold 9.73 electrons, and dxy + dx²−y² − (dxz + dyz)/2 − dz² is +0.20, with z along the axis of Vzz. These counts move charge from anions to cations, so they compare only between sites with like neighbours, and to about 0.03 electron. A positive imbalance makes Vzz more positive, but uneven p orbitals, which aren't counted, often outweigh it.", "The gradient at Au is less sure than the known error says. Those of linear gold(I) were 11 to 38% too small, and those of square-planar gold(III) up to 1.9 mm/s off, most of all where the measured one is near zero.", "At Nb and Se, a coarser mesh of k-points may change the gradient by up to a quarter, or by 0.04 × 10²¹ V/m² where it is small.", "The remaining notes are on the crystal's structure and ground state.", "The ground state's bands, in r²SCAN, touch or overlap only slightly, and that functional can close a real gap."]}, "run_times": {"this_property": ["r²SCAN single point with electric field gradients (8 atoms, 2,645 k-points): 1.8 min on 4 vCPUs (Intel Xeon).", "r²SCAN single point with electric field gradients on a coarser k-mesh as a check (8 atoms, 1,296 k-points): 50 s on 4 vCPUs (Intel Xeon).", "r²SCAN single point (8 atoms, 588 k-points): 10 s on 4 vCPUs (AMD EPYC).", "Together these used 11 vCPU-minutes."]}}